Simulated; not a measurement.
{"formula": "SrCu2Ge2", "space_group": "P4/nmm", "property": "Bader charges", "method": {"name": "r²SCAN, with Bader's analysis of the density", "program": "our DFT code", "known_error": "In our tests on over 100 crystals, our DFT code's and VASP's mean charges of an element differed by 0.01 e in the median, and by about 0.3 e at most, in perchlorates, where our DFT code's match a calculation with all the electrons."}, "notes": ["Sites are numbered by element in the order of the structure's list, and are given only where an element's atoms differ by 0.05 e or more.", "A Bader charge is not an oxidation state: in a salt it's usually smaller, and in an alloy it also counts how the atoms share the space.", "Our own script averages the atoms' charges, and gives any maximum of the density on a bond between two like atoms of a non-metal or metalloid to those atoms.", "Electrons between the atoms, as in an electride, count as an atom's unless the density has a maximum there."], "caution": "The crystal's structure or ground state is in some doubt; see the notes after the results.", "structure": {"origin_choice": 2, "cell": {"a": 4.251, "c": 10.188}, "sites": [["Sr", "2c", 0.25, 0.25, 0.2461], ["Cu", "2a", 0.75, 0.25, 0], ["Cu", "2c", 0.25, 0.25, 0.6296], ["Ge", "2b", 0.75, 0.25, 0.5], ["Ge", "2c", 0.25, 0.25, 0.8751]], "relaxed_in": "r²SCAN", "starting_structure": "a calculated one from the Alexandria database"}, "values": {"mean_charges_e": {"Sr": 1.37, "Cu": -0.24, "Ge": -0.45}, "charges_of_unlike_sites_e": {"Cu1": -0.17, "Cu2": -0.31, "Ge1": -0.31, "Ge2": -0.58}, "mean_basin_volumes_Å3": {"Sr": 17.8, "Cu": 15.9, "Ge": 21.2}}, "ground_state": {"method": "r²SCAN", "program": "our DFT code", "energy_above_hull_meV_per_atom": 45, "magnetic_order": "none"}, "notes_on_the_results": {"notes": ["The remaining notes are on the crystal's structure and ground state.", "The crystal lies 45 meV per atom above another structure of this formula, one from the Materials Project in space group I4/mmm."]}, "run_times": {"this_property": ["Our DFT code, r²SCAN single point with Bader charges (10 atoms, 486 k-points): 55 s on 4 vCPUs (Intel Xeon)."]}}